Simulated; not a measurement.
{"formula": "CaAlF5", "space_group": "C2/c", "property": "refractive index and optical absorption", "method": {"name": "r²SCAN by independent particles, moved to HSE06's gap, without excitons, local fields, phonons or spin–orbit coupling", "program": "dft", "known_error": "In our tests on 54 crystals with direct gaps over 1.2 eV, it missed the refractive index measured below the gap by 3% on average, while Abbe numbers were about a quarter too high, and absorption near the edge was often only half the measured."}, "notes": ["The onsets rest on HSE06's gap, which is too narrow in such halides, and leave out excitons, which lower a real edge and so take back part of that error. In our tests on five, that gap lay from 1.5 eV under the measured edge of absorption to 0.3 above it.", "The remaining notes are on the crystal's structure and ground state.", "The gap of a halide in r²SCAN is typically 25 to 35% too narrow, by our tests."], "structure": {"cell": {"a": 8.721, "b": 6.31, "c": 7.324, "beta": 114.95}, "sites": [["Ca", "4e", 0, 0.4552, 0.25], ["Al", "4a", 0, 0, 0], ["F", "4e", 0, 0.0601, 0.25], ["F", "8f", 0.0125, 0.2836, 0.9725], ["F", "8f", 0.2219, 0.019, 0.6139]], "relaxed_in": "r²SCAN", "starting_structure": "a measured one from the Crystallography Open Database"}, "values": {"refractive_index_at_long_wavelengths": 1.38, "electronic_permittivity": 1.91, "refractive_index_at_589_nm": 1.39, "birefringence_at_long_wavelengths": 0.004, "birefringence_at_589_nm": 0.004, "abbe_number": 120, "onset_of_direct_absorption_at_1_per_μm_eV": 10.03, "onset_above_band_gap_eV": 0.39, "onset_of_direct_absorption_at_10_per_μm_eV": 10.87, "direct_absorption_at_589_nm_per_μm": 0, "efficiency_of_an_ideal_solar_cell_0.5_μm_thick_by_direct_absorption_percent": 0.0}, "ground_state": {"method": "r²SCAN", "program": "dft", "energy_above_hull_meV_per_atom": 5, "magnetic_order": "none"}, "notes_on_the_results": {"notes": ["Every transition is moved up by 1.42 eV, which makes the least direct gap 9.63 eV, as in HSE06. That is also its band gap.", "The transition across r²SCAN's least direct gap, at Γ, is forbidden or nearly so: its Kane energy 2|p|²/m is under 0.01 eV. The first transition at that point whose mean Kane energy is 1 eV or more lies 0.37 eV higher.", "Direct absorption that is under 1 per μm, but can still matter in a thick piece, begins at the least direct gap of 9.63 eV.", "Some polarisation reaches 1 per μm at 9.99 eV, and at 10.44 eV all of them do, a spread of 0.45 eV.", "Up to 17 eV, the mean ε₂, smoothed, has peaks of 1.8 at 13.5 eV and 1.8 at 15.0 eV."]}, "run_times": {"this_property": ["HSE06 single point with band energies (14 atoms, 32 k-points, bands at 2 k-points): 63 s on 16 vCPUs (Intel Xeon).", "r²SCAN single point with independent-particle optics, 2 runs (14 atoms, 100 k-points): 8 s (1 k-point for the optics, 43 empty bands) and 96 s (59 empty bands) on 4 vCPUs (AMD EPYC).", "Together these used 24 vCPU-minutes."]}}